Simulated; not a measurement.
{"formula": "C5H10N10O2", "space_group": "P-1", "property": "Bader charges", "method": {"name": "r²SCAN+rVV10, with Bader's analysis of the density", "program": "our DFT code", "known_error": "In our tests on over 100 crystals, our DFT code's and VASP's mean charges of an element differed by 0.01 e in the median, and by about 0.3 e at most, in perchlorates, where our DFT code's match a calculation with all the electrons."}, "notes": ["Sites are numbered by element in the order of the structure's list, and are given only where an element's atoms differ by 0.05 e or more.", "A Bader charge is not an oxidation state: in a salt it's usually smaller, and in an alloy it also counts how the atoms share the space.", "Our own script averages the atoms' charges, and gives any maximum of the density on a bond between two like atoms of a non-metal or metalloid to those atoms.", "The remaining notes are on the crystal's structure and ground state.", "In a crystal of molecules, the gap in r²SCAN+rVV10 was typically 35 to 45% narrower than by G₀W₀ in our tests."], "values": {"mean_charges_e": {"C": 0.59, "H": 0.17, "O": -0.55, "N": -0.35}, "charges_of_unlike_sites_e": {"C1": 0.3, "C2": 1.69, "C3": 0.33, "C4": 0.3, "C5": 0.35, "H1": 0.08, "H2": 0.09, "H3": 0.5, "H4": 0.5, "H5": 0.08, "H6": 0.1, "H7": 0.1, "H8": 0.09, "H9": 0.06, "H10": 0.08, "N1": -0.77, "N2": 0.65, "N3": -1.12, "N4": -1.35, "N5": -0.38, "N6": -0.17, "N7": 0.07, "N8": 0.09, "N9": -0.17, "N10": -0.39}, "mean_basin_volumes_Å3": {"C": 7.7, "H": 5.1, "O": 15.4, "N": 13.6}}, "structure": {"cell": {"a": 7.091, "b": 7.836, "c": 10.076, "alpha": 103.68, "beta": 93.58, "gamma": 98.11}, "sites": [["C", "2i", 0.0188, 0.3579, 0.2263], ["C", "2i", 0.0882, 0.8123, 0.3948], ["C", "2i", 0.2289, 0.3392, 0.2351], ["C", "2i", 0.3097, 0.8155, 0.8136], ["C", "2i", 0.4248, 0.9912, 0.8093], ["H", "2i", 0.0158, 0.548, 0.6836], ["H", "2i", 0.0192, 0.5984, 0.8654], ["H", "2i", 0.058, 0.9172, 0.853], ["H", "2i", 0.0847, 0.8441, 0.6875], ["H", "2i", 0.2595, 0.25, 0.1411], ["H", "2i", 0.3161, 0.4694, 0.2482], ["H", "2i", 0.3292, 0.7892, 0.9145], ["H", "2i", 0.3511, 0.7082, 0.7366], ["H", "2i", 0.3996, 0.02, 0.7092], ["H", "2i", 0.424, 0.0174, 0.1727], ["O", "2i", 0.062, 0.882, 0.0788], ["O", "2i", 0.2224, 0.7093, 0.1647], ["N", "2i", 0.0245, 0.8693, 0.2908], ["N", "2i", 0.1077, 0.8159, 0.1754], ["N", "2i", 0.1025, 0.8159, 0.7821], ["N", "2i", 0.131, 0.7731, 0.496], ["N", "2i", 0.2828, 0.2552, 0.3457], ["N", "2i", 0.3063, 0.3477, 0.4635], ["N", "2i", 0.3338, 0.4159, 0.5771], ["N", "2i", 0.3363, 0.4128, 0.8861], ["N", "2i", 0.3591, 0.2753, 0.8947], ["N", "2i", 0.3767, 0.1333, 0.9206]], "relaxed_in": "r²SCAN+rVV10", "starting_structure": "a measured one from the Crystallography Open Database"}, "ground_state": {"method": "r²SCAN+rVV10", "program": "our DFT code", "energy_above_hull_meV_per_atom": 462, "magnetic_order": "none"}, "notes_on_the_results": {"notes": ["The basins leave out 4% of the cell, where the density is under 0.001 electrons per bohr³."]}, "run_times": {"this_property": ["Our DFT code, r²SCAN+rVV10 single point with Bader charges (54 atoms, 80 k-points): 42 s on 16 vCPUs (AMD EPYC)."]}}